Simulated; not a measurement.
{"material": "monolayer antimonene on Ta(100)", "family": "contacts to monolayer semiconductors", "design": {"channel": "antimonene", "contact": "Ta", "face": "(100)"}, "method": "r²SCAN+rVV10 with PAW at 420 eV and 0.1 eV of Gaussian smearing relaxes one sheet on a slab at least 6.5 Å thick, from a structure that the learned potential PET-MAD has chosen and relaxed. A metal's values are the mean of two thicknesses. The free sheet's band edges are HSE06's, with spin–orbit shifts from r²SCAN in VASP.", "check_against_measurements": {"summary": "Against published spectra of 18 monolayers on clean conductors (such as those of Bruix et al.), hole barriers were 0.20 eV off (root mean square, and 0.64 at worst), and the change from one channel to another 0.13 eV off, while three monolayer transistors' electron barriers (Xing et al. and Liu et al.) were 0.16 to 0.63 eV under the calculated ones. The change from one contact to another is much less sure: in those spectra it was 0.23 eV off, no better than predicting no change (0.20), and in devices, mostly of thicker flakes that were calculated as one sheet, it was 0.34 eV off against 0.42, a gain that rests on one laboratory's series, with only 5 of 14 large calculated changes measured at half their size or more. One more measured contact gave no result, as its relaxation didn't settle. A later comparison, with one spectrum each of MoSSe, WSSe, PtTe₂, phosphorene, arsenene and PbI₂ (such as that of Sakano et al.), was worse: their hole barriers were 0.38 eV off (0.73 for phosphorene), and a change of channel 0.41 eV, against 0.73 for predicting none. Beyond those, only the dichalcogenides of Mo and W, PtSe₂, InSe and GaSe were compared. The other properties, the metallic compounds and most of the other contacts weren't.", "properties": {"electron barrier": {"bar": "missed, with an error of 0.23 eV in a change of contact in spectra, against 0.20 for predicting no change, though it met the bar in devices and, over all the spectra, for a change of channel", "least_change_taken_as_resolved": "0.45 eV"}, "hole barrier": {"bar": "missed, with an error of 0.23 eV in a change of contact in spectra, against 0.20 for predicting no change, though it met the bar in devices and, over all the spectra, for a change of channel", "least_change_taken_as_resolved": "0.45 eV"}}, "failed": {"a barrier's change between two contacts, against spectra": "an error in a change of 0.23 eV, against a bar of 0.40 and 0.20 for predicting no change, though it beat that against devices"}}, "no_result": "The atoms were still rearranging after 52 steps of relaxation.", "run_times": ["starting structure from the learned potential PET-MAD, 2 runs (137 to 158 atoms): 137 to 158 s each on 16 vCPUs (AMD EPYC, Intel Xeon).", "r²SCAN+rVV10 relaxation in our DFT code, 6 runs (137 to 158 atoms): 4,187 to 5,685 s each on 60 vCPUs (AMD EPYC, Intel Xeon)."]}